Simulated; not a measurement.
{"film": "amorphous In–Ga–Zn oxide (In:Ga:Zn = 2:1:2)", "defect": "an oxygen vacancy", "method": "Plane-wave PAW DFT in VASP 6.6.1, with the potentials In_d, Ga_d_GW, Zn, O and H, at 450 eV, in a periodic amorphous cell of about 72 metal atoms, made self-consistent at the one k-point (¼, ¼, ¼). Each run begins with a rough one in PBEsol, which in a charged cell gives a BRMIX warning, as it starts from neutral atoms. Every run is a single point at a structure that r²SCAN relaxed in our DFT code, in a cell that a learned potential had quenched. A defect's structure is a minimum from a search about one site. It needn't be the lowest there, nor its charge the stable one. The cell has one defect for about 100 O, and a uniform background cancels any charge. Its O are matched to the perfect film's by the least movement, which also names any vacant site, and a distance from the defect is from the nearest of that site and its H. r²SCAN and LAK are meta-GGAs, and HSE06 is a screened hybrid. A hyperfine coupling, as ESR or ENDOR sees it, is between the cell's one unpaired electron and a nucleus, with the atoms at rest, scalar relativity and no spin–orbit coupling. It has an isotropic (Fermi contact) part and a dipolar one, and its principal values include both. The core's polarisation is included for O, and left out for the metals. The nuclear g-factors are 5.586 for ¹H, −0.758 for ¹⁷O, 1.231 for ¹¹⁵In, 1.344 for ⁶⁹Ga and 0.350 for ⁶⁷Zn, from PySCF's table. An atom's spin is that within its own sphere, so the atoms' spins add up to less than one, and H's small sphere holds only about 37% of a neutral H atom's. The spread is the share of the atoms over which the spin lies, by the participation ratio of their spins' sizes. The pattern's standard deviation is that in field of all the ESR lines together, resolved splittings included, from the couplings of all the cell's In, Ga and H, taken as those isotopes, over all directions, at a g of 2 and in a much greater field. It isn't one line's width, and where one nucleus gives most of it, ESR may see separate lines. In, Ga and Zn count as bonded to O within 2.65, 2.35 and 2.5 Å, and to H within 2.45, 2.2 and 2.25, and H to O within 1.3.", "film's_making": "The film is modelled by 7 cubic, periodic and stoichiometric cells of 161 atoms, with no surface and no hydrogen of their own. A learned potential cooled each from a melt, at 10 K/ps from 1,900 to 700 K, at no pressure. 1 more of this film's cells was dropped for beginning to crystallise. r²SCAN relaxed the cells to zero pressure, though a cube keeps a shear stress of about 1 GPa, and aged them: it put a vacancy (neutral, and +2) or a proton at each O, or a hydride beside each metal atom, relaxed, undid that and relaxed again, and kept any form that was over 0.04 eV lower with no O–O or metal–metal bond. A wider search can still find lower ones. A sputtered or ALD film isn't made so, and its structure may differ.", "known_errors": "Such a form is almost never the stable one, and many sites have none. Of about 2,100, 99% lay over the mean of the two neighbouring charges in HSE06, and a neutral H atom by 1.7 to 3.2 eV. In eight small radicals in r²SCAN, each element's largest principal values were on average within 3% of those of PySCF with all electrons. In another, whose spin lies in a p orbital of O, r²SCAN's isotropic part there was 50% too large, and HSE06's 4%. At a Zn with spin in its d shell, the core's term that is left out can exceed the isotropic coupling. In six defects' cells in r²SCAN, four k-points moved the largest isotropic coupling by at most 3%, though in three the gap closed, so a larger cell, which wasn't tried, might not hold the electron so. LAK's and HSE06's values are at r²SCAN's structure, and would differ at their own. No second code has repeated a film.", "lab_check": "Against the largest principal values at ten nuclei, of interstitial Zn in ZnSe, H in CaF₂, muonium in MgO and the radicals ZnH, GaO and InO, HSE06's median miss was 5%, with eight within 30%, which passes our bars of 15% and three quarters. r²SCAN's was 5%, and LAK's 6%. But the only Ga and In among them, in GaO and InO, were 46 and 68% too small in HSE06, 30 and 44% in r²SCAN, and 10 and 12% in LAK. We found no measured coupling of a vacancy, or in a film.", "series": "Hyperfine couplings: oxygen vacancies in amorphous In–Ga–Zn oxide (In:Ga:Zn = 2:1:2)", "cell": {"name": "cell 1, site 73", "atoms_with_no_defect": "In28 Ga14 Zn28 O91", "side_Å": 12.74, "film's_density_g/cm³": 6.03}, "charge": "+1", "metals_about_the_vacant_site_in_the_perfect_film": "InGaZn", "atoms_within_4_Å_of_the_defect_or_described_below,_by_their_numbers_in_this_cell,_xyz_in_Å": "the vacant site: 0.00 0.00 0.00; Zn 63: 0.24 0.11 1.83; In 2: 1.52 0.58 -1.00; Ga 30: -1.49 1.76 -0.75; O 120: 0.27 2.23 -1.01; O 142: -2.55 0.35 -0.21; O 114: -0.80 -0.80 -2.62; O 104: 2.60 -1.16 -0.78; O 83: -1.63 0.16 2.46; Zn 45: 1.64 -2.48 0.15; O 117: 0.87 1.95 2.21; O 118: -1.84 -2.59 -0.01; In 9: -2.73 -1.28 1.29; In 5: -0.77 -2.76 -1.85; O 102: -1.65 3.00 0.67; O 100: 1.53 -0.39 3.18; O 77: 1.60 0.92 -3.11; Ga 37: 0.07 3.37 1.38; O 78: -2.05 1.77 -2.51; Zn 62: -2.61 1.83 2.02; O 122: 3.39 1.60 -0.89; Ga 33: -2.62 -0.26 -2.89; O 81: 0.65 -3.84 -0.65; In 16: 4.54 -0.27 -0.62; In 17: 0.10 2.62 -3.23", "electrons": "one more than O²⁻, OH⁻, H⁻ and H₂ need", "spin's_spread": {"r²SCAN": 0.059, "LAK": 0.057, "HSE06": 0.05}, "atom_with_the_most_spin_in_its_sphere": {"r²SCAN": "Zn 63", "LAK": "Zn 63", "HSE06": "Zn 63"}, "nuclei,_which_are_any_H_and_the_atoms_with_the_most_spin_or_contact_density": [{"nucleus": "⁶⁷Zn of atom 63", "neighbours": "O at 1.93, 1.98 and 1.98 Å; nearest metal Ga at 2.85 Å", "from_the_defect_Å": 1.85, "in_the_perfect_film": "O at 1.90, 1.93, 2.00 and 2.01 Å; nearest metal Ga at 2.86 Å", "moved_from_there_Å": 0.07, "spin_in_s,_p_and_d": {"r²SCAN": "0.061 0.054 0.000", "LAK": "0.065 0.058 -0.002", "HSE06": "0.063 0.054 0.001"}, "isotropic_coupling_MHz": {"r²SCAN": 280, "LAK": 284, "HSE06": 277}, "principal_values_MHz": {"r²SCAN": [269, 272, 298], "LAK": [273, 275, 304], "HSE06": [267, 269, 296]}}, {"nucleus": "¹⁷O of atom 104", "neighbours_(and_how_many_O_each_metal_has)": "Zn at 1.88 Å (3 O), In at 2.06 Å (4 O), In at 2.13 Å (6 O)", "from_the_defect_Å": 2.95, "in_the_perfect_film": "Zn at 1.86 Å (3 O), In at 2.08 Å (6 O), In at 2.09 Å (5 O)", "moved_from_there_Å": 0.1, "spin_in_s,_p_and_d": {"r²SCAN": "0.007 0.093 0.000", "LAK": "0.007 0.097 0.000", "HSE06": "0.008 0.094 0.000"}, "isotropic_coupling_MHz": {"r²SCAN": -66, "LAK": -68, "HSE06": -68}, "principal_values_MHz": {"r²SCAN": [-48, -48, -101], "LAK": [-50, -51, -102], "HSE06": [-49, -49, -105]}}, {"nucleus": "¹¹⁵In of atom 2", "neighbours": "O at 2.06, 2.07, 2.13 and 2.13 Å; nearest metal Zn at 3.14 Å", "from_the_defect_Å": 1.91, "in_the_perfect_film": "O at 2.08, 2.09, 2.10, 2.11 and 2.15 Å; nearest metal Ga at 2.95 Å", "moved_from_there_Å": 0.17, "spin_in_s,_p_and_d": {"r²SCAN": "0.030 0.030 0.017", "LAK": "0.030 0.032 0.016", "HSE06": "0.036 0.031 0.017"}, "isotropic_coupling_MHz": {"r²SCAN": 916, "LAK": 864, "HSE06": 997}, "principal_values_MHz": {"r²SCAN": [876, 883, 990], "LAK": [822, 825, 946], "HSE06": [955, 958, 1079]}}, {"nucleus": "¹⁷O of atom 120", "neighbours_(and_how_many_O_each_metal_has)": "Ga at 1.84 Å (4 O), In at 2.07 Å (4 O), In at 2.26 Å (7 O)", "from_the_defect_Å": 2.46, "in_the_perfect_film": "Ga at 1.99 Å (5 O), In at 2.13 Å (7 O), In at 2.15 Å (5 O), Zn at 2.29 Å (5 O)", "moved_from_there_Å": 0.3, "spin_in_s,_p_and_d": {"r²SCAN": "0.006 0.060 0.000", "LAK": "0.006 0.064 0.000", "HSE06": "0.006 0.062 0.000"}, "isotropic_coupling_MHz": {"r²SCAN": -50.4, "LAK": -51.2, "HSE06": -53.2}, "principal_values_MHz": {"r²SCAN": [-38.5, -38.8, -73.8], "LAK": [-39.8, -39.9, -74.0], "HSE06": [-40.6, -40.9, -78.2]}}, {"nucleus": "¹¹⁵In of atom 16", "neighbours": "O at 2.13, 2.13, 2.16, 2.21, 2.21 and 2.42 Å; nearest metal In at 3.16 Å", "from_the_defect_Å": 4.59, "in_the_perfect_film": "O at 2.08, 2.14, 2.14, 2.21, 2.23 and 2.45 Å; nearest metal In at 3.13 Å", "moved_from_there_Å": 0.05, "spin_in_s,_p_and_d": {"r²SCAN": "0.002 0.001 0.001", "LAK": "0.002 0.001 0.001", "HSE06": "0.003 0.001 0.001"}, "isotropic_coupling_MHz": {"r²SCAN": 74.8, "LAK": 53.3, "HSE06": 72.1}, "principal_values_MHz": {"r²SCAN": [72.7, 73.1, 78.5], "LAK": [51.4, 51.6, 57.1], "HSE06": [69.9, 70.2, 76.1]}}, {"nucleus": "¹¹⁵In of atom 17", "neighbours": "O at 2.17, 2.23, 2.23, 2.26, 2.27, 2.28 and 2.42 Å; nearest metal Ga at 3.07 Å", "from_the_defect_Å": 4.16, "in_the_perfect_film": "O at 2.13, 2.17, 2.21, 2.25, 2.32, 2.36 and 2.40 Å; nearest metal Ga at 3.14 Å", "moved_from_there_Å": 0.02, "spin_in_s,_p_and_d": {"r²SCAN": "0.002 0.001 0.000", "LAK": "0.002 0.001 0.000", "HSE06": "0.002 0.001 0.000"}, "isotropic_coupling_MHz": {"r²SCAN": 57.8, "LAK": 42.3, "HSE06": 52.4}, "principal_values_MHz": {"r²SCAN": [56.5, 56.7, 60.2], "LAK": [41.1, 41.2, 44.7], "HSE06": [51.1, 51.3, 55.0]}}], "ESR_pattern's_standard_deviation_mT": {"whole": {"r²SCAN": 95.0, "LAK": 89.3, "HSE06": 103.1}, "without_the_nucleus_that_adds_most": {"r²SCAN": 12.8, "LAK": 8.9, "HSE06": 11.2}}, "run_times": ["r²SCAN single point with spin, and hyperfine couplings, in VASP (160 atoms): 1,597 s on 16 vCPUs (AMD EPYC).", "LAK single point with spin, and hyperfine couplings, in VASP (160 atoms): 4,097 s on 16 vCPUs (AMD EPYC).", "HSE06 single point with spin, and hyperfine couplings, in VASP (160 atoms): 2,356 s on 32 vCPUs (Intel Xeon)."]}